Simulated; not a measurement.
{"formula": "RbNaBr2", "space_group": "R-3m", "property": "refractive index and optical absorption", "method": {"name": "r²SCAN+rVV10 by independent particles, moved to HSE06's gap, without excitons, local fields, phonons or spin–orbit coupling", "program": "dft", "known_error": "In our tests on 54 crystals with direct gaps over 1.2 eV, it missed the refractive index measured below the gap by 3% on average, while Abbe numbers were about a quarter too high, and absorption near the edge was often only half the measured."}, "notes": ["The onsets rest on HSE06's gap, which is too narrow in such halides, and leave out excitons, which lower a real edge and so take back part of that error. In our tests on five, that gap lay from 1.5 eV under the measured edge of absorption to 0.3 above it.", "The remaining notes are on the crystal's structure and ground state.", "The gap of a halide in r²SCAN+rVV10 is typically 25 to 35% too narrow, by our tests."], "caution": "Some of these results are doubtful; see the notes after them.", "values": {"refractive_index_at_long_wavelengths": 1.65, "electronic_permittivity": 2.73, "refractive_index_at_589_nm": 1.68, "refractive_index_at_589_nm_by_polarisation": {"across c": 1.67, "along c": 1.68}, "birefringence_at_long_wavelengths": 0.007, "birefringence_at_589_nm": 0.008, "abbe_number": 37, "onset_of_direct_absorption_at_1_per_μm_eV": 5.39, "onset_above_band_gap_eV": 0.02, "onset_of_direct_absorption_at_10_per_μm_eV": 6.17, "direct_absorption_at_589_nm_per_μm": 0, "efficiency_of_an_ideal_solar_cell_0.5_μm_thick_by_direct_absorption_percent": 0.0}, "structure": {"cell": {"a": 4.45, "c": 22.591}, "sites": [["Rb", "3a", 0, 0, 0], ["Na", "3b", 0, 0, 0.5], ["Br", "6c", 0, 0, 0.2372]], "relaxed_in": "r²SCAN+rVV10", "starting_structure": "a calculated one from the Alexandria database"}, "ground_state": {"method": "r²SCAN+rVV10", "program": "dft", "energy_above_hull_meV_per_atom": 29, "magnetic_order": "none"}, "notes_on_the_results": {"notes": ["Every transition is moved up by 0.61 eV, which makes the least direct gap 5.36 eV, as in HSE06. That is also its band gap.", "The transition across r²SCAN+rVV10's least direct gap, at Γ, is allowed: its Kane energy 2|p|²/m is 8.12 eV, as a mean over polarisations (7.7 across c and 9.0 along c). That is summed over the 3 transitions within about 0.03 eV of the lowest.", "The polarisations' onsets lie close together: their spread, from where one reaches 1 per μm to where all do, is 0.03 eV.", "Up to 12 eV, the mean ε₂, smoothed by 0.1 eV, has peaks of 4.3 at 8.0 eV, 3.0 at 9.5 eV and 4.7 at 10.8 eV.", "Spin–orbit coupling, which is left out, narrows the least direct gap by 0.17 eV, and may move the onsets by as much.", "The remaining notes are on the crystal's structure and ground state.", "Learned potentials relaxed some other structures of this formula and put them higher, and DFT didn't calculate them, so one may still be lower."]}, "run_times": {"this_property": ["HSE06 single point with band energies (4 atoms, 49 k-points, bands at 3 k-points): 5 s on 16 vCPUs (AMD EPYC).", "r²SCAN+rVV10 single point with independent-particle optics (4 atoms, 196 k-points, 40 bands, k·p interpolation between the k-points): 23 s on 4 vCPUs (Intel Xeon).", "r²SCAN+rVV10 single point with independent-particle optics (4 atoms, 196 k-points, 1 k-point for the optics, 13 empty bands): 17 s on 4 vCPUs (Intel Xeon).", "Together these used 4.0 vCPU-minutes."]}}